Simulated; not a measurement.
{"material": "amorphous Al₇₄Si₂₁Sc₅ oxynitride with 14% N", "family": "amorphous high-κ oxides", "design": {"base": "Al", "second": "Sc", "second_percent": 5, "third": "Si", "third_percent": 21, "fourth": null, "fourth_percent": 0, "nitrogen": 14}, "nominal_atomic_percent": {"Al": 29.6, "N": 8.4, "O": 51.6, "Sc": 2.0, "Si": 8.4}, "method": "One cell of this glass, which learned potentials quenched from the melt and DFT then relaxed. One cell's values scatter about the glass's. Springs kept the hot anions from pairing. So fast a quench leaves more disorder than a real glass has, and the composition may really crystallise or unmix. VASP then calculated the cells in r²SCAN+rVV10 at one k-point, without spin. A cell counts as relaxed if no force is over 0.15 eV/Å. A learned potential proposes how the ions follow a strain or a field, and directions in which it slides are pinned. That can leave one cell's modulus a fifth too high. The moduli are Voigt's averages, an upper bound. Neighbours are counted within 1.32 times the cation's usual distance to its three nearest anions, and their means are over the cations. The mean bond length averages each kind of bond's median. The formation energy is from the elements' crystals and molecules, whose runs had their own cutoff and k-meshes, with no correction. The electrons' responses are plain r²SCAN's. The spectrum is of independent electrons on a finer mesh, with the empty bands raised by HSE06's shift. Tauc's line is fitted where α is 30,000 to 200,000 per cm, and no gap is given where it ends well below the cells' lowest transitions. The index is at 633 nm, from ε∞ in a finite field, with that spectrum's dispersion.", "check_against_measurements": {"summary": "Against measurements on dense films and bulk glasses of oxides and oxynitrides, this method's mean error, and its root-mean-square error in a change, were: density 1% low and 5% (45 cases); Young's modulus 18% low and 21% (29 cases); index 1% high and 3% (34 cases); dielectric constant κ 3% low and 37% (76 cases); Tauc gap 13% low and 23% (31 cases, and 1 with no value). Over amorphous materials of all sorts, they were 1% high and 2% for 50 bond lengths, and 1% high and 13% for 53 coordination numbers. No formation energy or thermal conductivity was compared.", "properties": {"density": {"bar": "met", "least_change_taken_as_resolved": "12%"}, "Young's modulus": {"bar": "missed, with an error in a change of 21% (23% among films), against a bar of 11% and 64% for predicting no change", "least_change_taken_as_resolved": "26%"}, "refractive index": {"bar": "missed, with an error in a change of 4.1% among films, against a bar of 3.5% and 19% for predicting no change", "least_change_taken_as_resolved": "7%"}, "dielectric constant κ": {"bar": "missed, with an error in a change of 37% (45% among films), against a bar of 15% and 90% for predicting no change", "least_change_taken_as_resolved": "57%"}, "Tauc gap": {"bar": "missed, with an error in a change of 23%, against a bar of 9% and 39% for predicting no change", "least_change_taken_as_resolved": "26%"}, "mean bond length": {"bar": "missed, with an error in a change of 2.7% among films, against a bar of 2% and 22% for predicting no change", "least_change_taken_as_resolved": "4%"}, "mean coordination number": {"bar": "missed, with an error in a change of 13% (15% among films), against a bar of 10% and 69% for predicting no change", "least_change_taken_as_resolved": "17%"}}}, "atoms_in_the_cell": {"Al": 30, "N": 8, "O": 52, "Sc": 2, "Si": 8}, "density_g_per_cm3": 3.057, "youngs_modulus_gpa": 156.405, "mean_coordination": 4.525, "mean_bond_length_angstrom": 1.818, "formation_energy_ev_per_atom": -2.893, "static_dielectric_constant": 8.351, "refractive_index": 1.721, "tauc_gap_ev": 5.821, "bulk_modulus_gpa": 119.767, "shear_modulus_gpa": 60.984, "electronic_dielectric_constant": 2.911, "hse06_gap_between_levels_at_gamma_ev": 4.804, "failures": [], "structure_from_the_learned_potential": {"cubic_cell_side_angstrom": 10.4, "positions_angstrom": {"Al": [[2.334, 7.026, 6.969], [3.639, 4.33, 7.066], [0.951, 8.346, 1.118], [6.805, 6.523, 9.427], [3.043, 6.079, 4.331], [7.604, 0.511, 7.863], [0.644, 4.94, 7.947], [5.224, 4.749, 3.873], [4.202, 5.088, 1.228], [9.082, 3.349, 3.578], [6.86, 8.386, 2.023], [9.204, 5.953, 2.149], [8.988, 4.075, 9.752], [7.61, 7.957, 7.26], [2.756, 9.389, 5.309], [5.394, 2.366, 6.251], [10.387, 1.064, 9.542], [1.168, 5.267, 0.639], [9.026, 0.266, 2.498], [5.849, 5.778, 6.399], [5.009, 2.025, 0.851], [6.784, 3.415, 8.519], [1.941, 2.152, 6.871], [7.68, 7.09, 4.321], [6.84, 9.982, 4.933], [0.986, 1.457, 4.214], [9.177, 2.806, 6.53], [4.21, 1.166, 3.733], [6.763, 2.053, 3.84], [0.117, 0.312, 6.564]], "N": [[3.457, 4.806, 3.087], [8.451, 4.833, 0.956], [10.043, 1.858, 2.826], [1.234, 3.725, 1.667], [2.618, 2.02, 3.49], [2.8, 5.874, 0.319], [0.679, 6.751, 7.708], [8.566, 7.929, 8.85]], "O": [[5.832, 4.821, 2.094], [8.892, 0.128, 9.303], [6.388, 3.065, 0.139], [5.189, 5.876, 10.084], [10.319, 9.315, 2.378], [5.582, 0.89, 5.083], [10.3, 10.333, 4.673], [1.976, 3.856, 7.567], [8.525, 2.958, 8.315], [2.559, 8.708, 1.657], [6.72, 8.559, 3.956], [3.752, 8.092, 9.302], [0.862, 1.288, 8.033], [5.139, 8.9, 1.799], [1.641, 8.464, 4.306], [7.743, 0.514, 3.71], [5.44, 1.544, 2.528], [4.208, 5.352, 5.607], [7.524, 4.992, 8.984], [9.539, 7.71, 4.285], [5.562, 3.193, 4.62], [8.174, 2.886, 5.022], [9.66, 2.509, 0.097], [0.009, 9.136, 7.238], [7.838, 6.986, 2.526], [3.444, 5.923, 7.969], [7.579, 3.029, 2.591], [0.311, 6.652, 1.49], [8.183, 6.859, 6.048], [0.472, 2.343, 5.69], [0.19, 4.811, 9.61], [3.766, 9.846, 3.853], [8.01, 9.714, 1.239], [0.55, 8.625, 9.861], [4.4, 0.815, 10.26], [6.184, 6.957, 7.701], [6.809, 7.943, 0.187], [1.757, 6.086, 5.48], [8.9, 1.032, 6.752], [9.504, 5.066, 3.712], [6.363, 1.833, 7.639], [3.335, 8.302, 6.451], [2.013, 0.496, 5.853], [0.995, 0.963, 0.603], [3.688, 2.552, 6.586], [6.425, 5.814, 4.69], [5.572, 4.172, 7.298], [6.645, 9.912, 9.114], [7.214, 9.538, 6.586], [3.975, 7.313, 3.547], [3.81, 3.275, 1.163], [9.841, 4.488, 6.728]], "Sc": [[10.099, 6.11, 5.601], [4.9, 9.414, 10.131]], "Si": [[10.292, 8.075, 8.468], [7.926, 9.219, 9.931], [3.735, 6.517, 9.511], [0.162, 8.883, 3.962], [3.778, 8.635, 2.676], [2.702, 3.386, 2.476], [0.378, 2.302, 1.319], [7.092, 4.015, 1.373]]}}, "structure_relaxed_by_dft": {"cubic_cell_side_angstrom": 10.396, "positions_angstrom": {"Al": [[2.34, 7.021, 6.971], [3.636, 4.324, 7.063], [0.944, 8.35, 1.12], [6.797, 6.515, 9.427], [3.042, 6.073, 4.334], [7.604, 0.513, 7.858], [0.644, 4.94, 7.945], [5.221, 4.751, 3.878], [4.206, 5.088, 1.231], [9.08, 3.346, 3.577], [6.85, 8.386, 2.02], [9.202, 5.961, 2.154], [8.988, 4.062, 9.749], [7.606, 7.954, 7.263], [2.756, 9.39, 5.307], [5.392, 2.357, 6.248], [10.391, 1.049, 9.541], [1.163, 5.263, 0.636], [9.019, 0.264, 2.501], [5.839, 5.778, 6.403], [5.015, 2.028, 0.854], [6.782, 3.414, 8.515], [1.937, 2.151, 6.86], [7.668, 7.093, 4.319], [6.836, 9.977, 4.932], [0.99, 1.455, 4.209], [9.17, 2.808, 6.526], [4.206, 1.162, 3.734], [6.759, 2.056, 3.841], [0.114, 0.314, 6.555]], "N": [[3.461, 4.797, 3.092], [8.465, 4.823, 0.966], [10.038, 1.857, 2.826], [1.235, 3.722, 1.661], [2.613, 2.012, 3.473], [2.798, 5.867, 0.324], [0.686, 6.752, 7.718], [8.57, 7.918, 8.855]], "O": [[5.832, 4.825, 2.102], [8.891, 0.125, 9.297], [6.39, 3.069, 0.143], [5.188, 5.866, 10.086], [10.309, 9.308, 2.377], [5.581, 0.887, 5.082], [10.284, 10.335, 4.668], [1.97, 3.858, 7.545], [8.527, 2.962, 8.305], [2.546, 8.718, 1.668], [6.709, 8.56, 3.947], [3.752, 8.081, 9.295], [0.861, 1.285, 8.027], [5.132, 8.903, 1.789], [1.632, 8.463, 4.318], [7.735, 0.518, 3.71], [5.433, 1.545, 2.528], [4.204, 5.352, 5.608], [7.525, 4.987, 8.997], [9.526, 7.707, 4.281], [5.563, 3.194, 4.622], [8.163, 2.89, 5.02], [9.668, 2.499, 0.09], [0.012, 9.132, 7.225], [7.833, 6.986, 2.521], [3.443, 5.908, 7.97], [7.577, 3.03, 2.594], [0.311, 6.655, 1.488], [8.183, 6.858, 6.049], [0.468, 2.344, 5.684], [0.193, 4.8, 9.604], [3.765, 9.841, 3.855], [8.005, 9.709, 1.239], [0.553, 8.634, 9.857], [4.414, 0.824, 10.243], [6.183, 6.952, 7.705], [6.8, 7.941, 0.182], [1.75, 6.083, 5.478], [8.898, 1.034, 6.746], [9.5, 5.066, 3.714], [6.368, 1.836, 7.633], [3.34, 8.293, 6.442], [2.005, 0.5, 5.839], [0.99, 0.943, 0.616], [3.686, 2.544, 6.584], [6.419, 5.819, 4.694], [5.569, 4.173, 7.3], [6.646, 9.909, 9.101], [7.22, 9.534, 6.582], [3.968, 7.305, 3.536], [3.817, 3.277, 1.16], [9.839, 4.488, 6.723]], "Sc": [[10.092, 6.108, 5.595], [4.902, 9.414, 10.109]], "Si": [[10.292, 8.077, 8.462], [7.928, 9.212, 9.927], [3.732, 6.505, 9.513], [0.155, 8.883, 3.965], [3.777, 8.636, 2.677], [2.703, 3.385, 2.475], [0.383, 2.296, 1.324], [7.093, 4.023, 1.378]]}}, "run_times": ["melt and quench on the learned potential PET-MAD-S 1.6 (with VASP's single points, to correct its pressure), 6 runs (95 to 105 atoms): 3,509 to 6,999 s each on 4 vCPUs (AMD EPYC, Intel Xeon).", "r²SCAN+rVV10 relaxation in VASP, 6 runs (95 to 105 atoms): 156 to 307 s each on 16 vCPUs (AMD EPYC, Intel Xeon).", "r²SCAN response to a field in VASP, 4 runs (100 to 105 atoms): 523 to 1,271 s each on 16 vCPUs (AMD EPYC, Intel Xeon).", "r²SCAN+rVV10 force constants in VASP, 4 runs (100 to 105 atoms): 358 to 584 s each on 16 vCPUs (AMD EPYC, Intel Xeon).", "r²SCAN+rVV10 elastic constants in VASP, 6 runs (95 to 105 atoms): 557 to 1,010 s each on 16 vCPUs (AMD EPYC, Intel Xeon).", "HSE06 levels in VASP, 4 runs (100 to 105 atoms): 58 to 141 s each on 16 vCPUs (AMD EPYC, Intel Xeon).", "r²SCAN optical spectrum in VASP, 4 runs (100 to 105 atoms): 397 to 667 s each on 16 vCPUs (AMD EPYC)."]}